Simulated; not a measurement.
{"formula": "Sc2O3", "space_group": "Ia-3", "property": "a dopant's or impurity's charge states, levels and formation energy", "of": {"defect": "Cr on Sc's site", "site": ["Sc", "8a", 0, 0, 0]}, "series": ["Guests on Sc's site in Sc2O3 (Ia-3)", "Cr on Sc's site in different crystals"], "results": {"r²SCAN": {"method": {"name": "r²SCAN supercell at one k-point, searched from several starting structures in PBEsol, corrected for its size, and set against HSE06's band edges, with the energies of the states that are stable or nearly so from a larger supercell of 160 atoms", "program": "VASP 6.6.1 for the supercells and the alignment of the band edges, and our DFT code for the host's permittivities, gap in HSE06 and competing phases, with our own scripts for the search, the relaxations and the size correction", "known_error": "As it's run here, against 45 measured levels of 3d metals on a site (19 in Si or Ge), this method was 0.21 eV off on average, or 17% of the gap (101% at worst), and mostly too high, where guessing mid-gap is 24% off. Any that it didn't find in the gap (8) count as at its edge. That missed our pass mark, since it often mistook the change from one guest to another. As it's run here, 30 levels of 3d metals were 0.19 eV from measured ones on average, or 22% of their mean depth, and mostly too high. Any that it didn't find in the gap (1) count as at its edge. The tests of the method as it's run here weren't blind: the calculation, and our rules for which values count, were refined after results on those cases had been seen, though nothing was fitted to them. With earlier builds and no larger supercell, a blind test passed our mark on 28 levels of Ti to Cu, nearly all in tetrahedral semiconductors, whose depths were 0.18 eV from measured ones on average (21% of the mean depth), though both in gaps of over 3.5 eV were 0.8 eV too high. Formation energies were checked only for 8 interstitial 3d metals in Si, and were 0.43 eV (16%) from measured ones on average, and mostly too low.", "formation_energies": "They are VASP's, all raised by 0.10 eV, which is our DFT code's difference from it on single points at a charge of 0, each with its own elements. That is because VASP's PAW files here are lighter."}, "values": {"host_band_gap_in_HSE06_eV": 5.69, "stable_charges": [3, 2, 1, 0, -1], "further_charges_may_be_stable": true, "transition_levels": [{"charges": "+3/+2", "above_valence_band_eV": 0.48, "below_conduction_band_eV": 5.21}, {"charges": "+2/+1", "above_valence_band_eV": 0.98, "below_conduction_band_eV": 4.71}, {"charges": "+1/0", "above_valence_band_eV": 1.74, "below_conduction_band_eV": 3.95}, {"charges": "0/-1", "above_valence_band_eV": 4.97, "below_conduction_band_eV": 0.72}], "formation_energy_with_fermi_level_at_valence_band_top_eV": {"+3": -2.91, "+2": -2.43, "+1": -1.45, "0": 0.29, "-1": 5.26, "-3": 16.98}, "formation_energy_with_fermi_level_in_mid_gap_eV": 0.29, "growth_for_these_energies": {"favours_the_defect": "most", "chemical_potentials_from_elements_at_0_K_eV": {"Cr": -4.54, "Sc": -8.01}, "in_equilibrium_with": ["solid Sc₃CrO₆ from Alexandria"]}, "unpaired_electrons": {"+3": 0, "+2": 1, "+1": 2, "0": 3, "-1": 4}, "capture_of_a_carrier": {"charge_before": 1, "captures": "electron", "zero_phonon_line_eV": 3.95, "relaxation_energy_eV": 0.9, "mean_phonon_energy_meV": 76, "huang_rhys_factor": 11.9, "classical_barrier_to_nonradiative_capture_eV": 2.57, "emission_peak_if_radiative_eV": 3.05, "emission_width_at_300_K_eV": 0.65}}, "bader_charges": {"method": "Bader's partition of r²SCAN's density in our DFT code, on VASP's structures and spins, in units of e. They are usually much smaller than formal charges.", "by_the_cell's_charge": {"+3": {"guest": 2.31, "atom_that_it_replaces": 2.1, "nearest_neighbours": [{"element": "O", "count": 6, "mean_charge": -1.17, "in_the_perfect_crystal": -1.4}]}, "+2": {"guest": 2.23, "atom_that_it_replaces": 2.1, "nearest_neighbours": [{"element": "O", "count": 6, "mean_charge": -1.24, "in_the_perfect_crystal": -1.4}]}, "+1": {"guest": 2.1, "atom_that_it_replaces": 2.1, "nearest_neighbours": [{"element": "O", "count": 6, "mean_charge": -1.3, "in_the_perfect_crystal": -1.4}]}, "0": {"guest": 1.86, "atom_that_it_replaces": 2.1, "nearest_neighbours": [{"element": "O", "count": 6, "mean_charge": -1.36, "in_the_perfect_crystal": -1.4}]}, "−1": {"guest": 1.52, "atom_that_it_replaces": 2.1, "nearest_neighbours": [{"element": "O", "count": 6, "mean_charge": -1.39, "in_the_perfect_crystal": -1.4}]}}}, "second_code": {"method": "Our DFT code repeated the stable states in r²SCAN as single points on VASP's structures and spins, with its own PAW files and its own energies of the elements. It then searched each for a lower electronic state, with the spin free and the atoms held. The structures, the band edges, any change in a larger supercell and any hydrogen-like estimate are taken from the first calculation, so those aren't checked.", "levels_above_valence_band": {"(+3/+2)": {"VASP_eV": 0.48, "dft_eV": 0.47, "difference_as_percent_of_the_gap": -0.1}, "(+2/+1)": {"VASP_eV": 0.98, "dft_eV": 0.98, "difference_as_percent_of_the_gap": -0.1}, "(+1/0)": {"VASP_eV": 1.74, "dft_eV": 1.73, "difference_as_percent_of_the_gap": -0.3}, "(0/−1)": {"VASP_eV": 4.97, "dft_eV": 4.94, "difference_as_percent_of_the_gap": -0.6}}, "formation_energy_from_the_elements_in_mid_gap": {"VASP_eV": 3.66, "dft_eV": 3.76, "difference_as_percent": 2.6}, "search_by_charge": {"+3": "It found no state more than 0.05 eV lower.", "+2": "It found no state more than 0.05 eV lower.", "+1": "It found no state more than 0.05 eV lower.", "0": "It found no state more than 0.05 eV lower.", "−1": "It found no state more than 0.05 eV lower."}}, "g0w0": {"method": "Our DFT code ran G₀W₀ from r²SCAN, without spin–orbit coupling, on the host's own cell, with a k-mesh of 2×2×2, and on the defect's closed shells, with the supercell's 80 sites and one k-point. A closed shell's quasiparticle gives the level with the atoms held, and our own code corrects that for the cell's size, taking its charge as a point. VASP's energy of the relaxation that follows is added where an electron leaves, and subtracted where one arrives. A level that takes several electrons at once is the mean of its steps. These levels weren't converged in the cell's size or checked against measurements, and a d or f level can depend strongly on the functional from which G₀W₀ starts.", "host's_gap_eV": 6.34, "levels": {"(+3/+2)": {"r²SCAN's_level_as_percent_of_HSE06's_gap": 8, "doubt": "Our DFT code warned of this quasiparticle, or it mixes several of r²SCAN's orbitals.", "G₀W₀'s_level_above_its_valence_band_eV": 0.56, "as_percent_of_its_gap": 9, "steps": [{"from_charge": 3, "to_charge": 2, "G₀W₀'s_level_with_the_atoms_held_eV": 1.14, "r²SCAN's_relaxation_energy_eV": 0.6, "change_in_a_larger_supercell_eV": 0.01}]}}}}, "HSE06": {"method": {"name": "HSE06 supercell at one k-point, with the atoms relaxed from where r²SCAN left them after a search in PBEsol, and also from where the other hybrid did, and corrected for its size, with r²SCAN's changes of energy in a larger supercell of 160 atoms", "program": "Our DFT code, after the semilocal runs in VASP 6.6.1, with our own scripts for the search, the relaxations and the size correction", "known_error": "As it's run here, against 45 measured levels of 3d metals on a site (19 in Si or Ge), this method was 0.18 eV off on average, or 16% of the gap (101% at worst), where guessing mid-gap is 24% off. Any that it didn't find in the gap (7) count as at its edge. That missed our pass mark, since it often mistook the change from one guest to another. As it's run here, 30 levels of 3d metals were 0.18 eV from measured ones on average, or 21% of their mean depth. Any that it didn't find in the gap (5) count as at its edge. The tests of the method as it's run here weren't blind: the calculation, and our rules for which values count, were refined after results on those cases had been seen, though nothing was fitted to them."}, "values": {"host_band_gap_eV": 5.71, "stable_charges": [2, 1, 0, -1], "transition_levels": [{"charges": "+2/+1", "above_valence_band_eV": 0.4, "below_conduction_band_eV": 5.31}, {"charges": "+1/0", "above_valence_band_eV": 1.39, "below_conduction_band_eV": 4.32}, {"charges": "0/-1", "above_valence_band_eV": 4.73, "below_conduction_band_eV": 0.99}], "capture_of_a_carrier": {"charge_before": 1, "captures": "electron", "zero_phonon_line_eV": 4.32, "relaxation_energy_eV": 1.06, "mean_phonon_energy_meV": 78, "huang_rhys_factor": 13.5, "classical_barrier_to_nonradiative_capture_eV": 2.52, "emission_peak_if_radiative_eV": 3.26, "emission_width_at_300_K_eV": 0.71}, "further_charges_may_be_stable": true}}, "DD-RSH-CAM": {"method": {"name": "DD-RSH-CAM supercell at one k-point, with the atoms relaxed from where r²SCAN left them after a search in PBEsol, and also from where the other hybrid did, and corrected for its size, with r²SCAN's changes of energy in a larger supercell of 160 atoms", "program": "Our DFT code, after the semilocal runs in VASP 6.6.1, with our own scripts for the search, the relaxations and the size correction", "known_error": "As it's run here, against 42 measured levels of 3d metals on a site (19 in Si or Ge), this method was 0.23 eV off on average, or 19% of the gap (89% at worst), where guessing mid-gap is 24% off. Any that it didn't find in the gap (7) count as at its edge. That missed our pass mark, since it often mistook the change from one guest to another. It gave no value for 3 more. As it's run here, 27 levels of 3d metals were 0.44 eV from measured ones on average, or 51% of their mean depth. We count that as a miss. Any that it didn't find in the gap (7) count as at its edge. It gave no value for 3 more, which may be the harder ones. The tests of the method as it's run here weren't blind: the calculation, and our rules for which values count, were refined after results on those cases had been seen, though nothing was fitted to them."}, "values": {"host_band_gap_eV": 7.28, "stable_charges": null, "transition_levels": [{"charges": "+3/+1", "above_valence_band_eV": 0.59, "below_conduction_band_eV": 6.68}, {"charges": "+1/0", "above_valence_band_eV": 1.47, "below_conduction_band_eV": 5.8}, {"charges": "0/-1", "above_valence_band_eV": 5.4, "below_conduction_band_eV": 1.87}, {"charges": "-1/-3", "above_valence_band_eV": null, "below_conduction_band_eV": null}], "capture_of_a_carrier": {"charge_before": -1, "captures": "hole", "zero_phonon_line_eV": 5.4, "relaxation_energy_eV": 1.75, "mean_phonon_energy_meV": 60, "huang_rhys_factor": 29.2, "classical_barrier_to_nonradiative_capture_eV": 1.9, "emission_peak_if_radiative_eV": 3.65, "emission_width_at_300_K_eV": 0.84}}}}, "formation_energy_from_the_elements_in_mid_gap": {"about": "The guest comes from its element at 0 K, and any atom that it replaces returns to its own, so no compound limits their chemical potentials. The Fermi level is in the middle of HSE06's gap, and each method has its own lowest charge there. The elements have r²SCAN's structures and magnetic orders in each method, but for weak moments and moves worth under 0.05 eV, and any change that r²SCAN found in a larger supercell is added in each. Unless it's noted otherwise, the r²SCAN and rev-vdW-DF2 values are VASP's, shifted by our DFT code's difference from it on single points in r²SCAN. The HSE06 value comes from the same code and supercells as its levels, with no dispersion forces. The rev-vdW-DF2 value comes from single points in VASP on r²SCAN's structures and spins, at each charge within 0.5 eV of the lowest in r²SCAN. HSE06's and rev-vdW-DF2's formation energies haven't been checked against measurements. HSE06's value rests on elemental Cr and Sc, and a hybrid is poorly suited to a magnetic metal.", "r²SCAN": {"program": "VASP, shifted towards our DFT code", "charge": 0, "energy_eV": 3.76}, "HSE06": {"program": "our DFT code", "charge": 0, "energy_eV": 3.63, "by_charge_with_fermi_level_at_valence_band_top_eV": {"+2": 1.84, "+1": 2.24, "0": 3.63, "−1": 8.36}}, "rev-vdW-DF2": {"program": "VASP, shifted towards our DFT code", "charge": 0, "energy_eV": 4.27}, "agreement": {"on_the_sign": "they agree", "spread_eV": 0.64, "spread_as_percent_of_the_mean_size": 16}}, "explaining_quantities": {"about": "These are for the first supercell, and the charges that came out stable, except those whose energy is only an estimate. Each functional relaxes from the last one's structure, and stops once it's predicted to gain under 8 meV more (16 in r²SCAN, after its first step), so distances may be a few hundredths of an Å off its own minimum, or still the last one's. One k-point can split bonds that should be equal, by as much as 6% for a soft centre in a narrow gap, and so a splitting of that size doesn't show a real distortion. A guest's move off its site may be false too. Orbitals are Kohn–Sham ones at the supercell's one k-point, which misses the band edges, and count from that functional's own valence-band top with no correction for the cell's charge, so they aren't transition levels. The nearest atoms needn't all be bonded.", "host_band_edges_on_r²SCAN's_structure_with_the_mean_potentials_aligned": {"r²SCAN": {"valence_band_top_eV": 0.0, "conduction_band_bottom_eV": 4.45}, "HSE06": {"valence_band_top_eV": -0.68, "conduction_band_bottom_eV": 5.02}}, "host_static_permittivity_in_r²SCAN_principal_values": [15.6, 15.6, 15.6], "r²SCAN": {"moments_and_shares": "within VASP's atomic spheres", "nearest_atoms_of_the_replaced_atom_Å": {"O": [2.12, 2.12, 2.12, 2.12, 2.12, 2.12]}, "by_charge": {"+3": {"nearest_atoms_Å": {"O": [1.83, 1.84, 1.85, 1.86, 1.87, 1.88]}, "guest_off_its_site_Å": 0.02, "largest_move_of_a_host_atom_Å": 0.3, "the_cell's_moment_μB": 0, "highest_filled_orbital": {"eV": -0.15, "percent_on_the_guest": 0}, "lowest_empty_orbital": {"eV": 0.69, "percent_on_the_guest": 70}}, "+2": {"no_atom_moved_in_this_functional": true, "nearest_atoms_Å": {"O": [1.84, 1.86, 1.9, 1.92, 1.94, 1.96]}, "guest_off_its_site_Å": 0.02, "largest_move_of_a_host_atom_Å": 0.3, "the_cell's_moment_μB": 1, "moment_on_the_guest_μB": 1.11, "highest_filled_orbital": {"eV": 0.09, "percent_on_the_guest": 45}, "lowest_empty_orbital": {"eV": 0.78, "percent_on_the_guest": 70}}, "+1": {"nearest_atoms_Å": {"O": [1.91, 1.93, 1.94, 1.94, 2.0, 2.01]}, "guest_off_its_site_Å": 0.0, "largest_move_of_a_host_atom_Å": 0.22, "the_cell's_moment_μB": 2, "moment_on_the_guest_μB": 1.89, "highest_filled_orbital": {"eV": 0.45, "percent_on_the_guest": 65}, "lowest_empty_orbital": {"eV": 1.27, "percent_on_the_guest": 76}}, "0": {"no_atom_moved_in_this_functional": true, "nearest_atoms_Å": {"O": [2.02, 2.03, 2.03, 2.03, 2.03, 2.03]}, "guest_off_its_site_Å": 0.0, "largest_move_of_a_host_atom_Å": 0.1, "the_cell's_moment_μB": 3, "moment_on_the_guest_μB": 2.64, "highest_filled_orbital": {"eV": 1.22, "percent_on_the_guest": 77}, "lowest_empty_orbital": {"eV": 4.5, "percent_on_the_guest": 63}}, "-1": {"no_atom_moved_in_this_functional": true, "nearest_atoms_Å": {"O": [2.06, 2.06, 2.19, 2.19, 2.22, 2.22]}, "guest_off_its_site_Å": 0.0, "largest_move_of_a_host_atom_Å": 0.1, "the_cell's_moment_μB": 4, "moment_on_the_guest_μB": 3.3, "highest_filled_orbital": {"eV": 4.12, "percent_on_the_guest": 78}, "lowest_empty_orbital": {"eV": 4.7, "percent_on_the_guest": 0}}}}, "HSE06": {"moments_and_shares": "Hirshfeld's and Voronoi's, in our DFT code", "nearest_atoms_of_the_replaced_atom_Å": {"O": [2.12, 2.12, 2.12, 2.12, 2.12, 2.12]}, "by_charge": {"+2": {"nearest_atoms_Å": {"O": [1.8, 1.82, 1.89, 1.91, 1.93, 1.94]}, "guest_off_its_site_Å": 0.02, "largest_move_of_a_host_atom_Å": 0.34, "the_cell's_moment_μB": 1, "moment_on_the_guest_μB": 1.06, "highest_filled_orbital": {"eV": -0.13, "percent_on_the_guest": 1}, "lowest_empty_orbital": {"eV": 2.03, "percent_on_the_guest": 67}}, "+1": {"nearest_atoms_Å": {"O": [1.91, 1.92, 1.93, 1.93, 2.0, 2.0]}, "guest_off_its_site_Å": 0.0, "largest_move_of_a_host_atom_Å": 0.22, "the_cell's_moment_μB": 2, "moment_on_the_guest_μB": 1.93, "highest_filled_orbital": {"eV": -0.05, "percent_on_the_guest": 9}, "lowest_empty_orbital": {"eV": 2.72, "percent_on_the_guest": 74}}, "0": {"nearest_atoms_Å": {"O": [2.04, 2.04, 2.04, 2.04, 2.04, 2.04]}, "guest_off_its_site_Å": 0.0, "largest_move_of_a_host_atom_Å": 0.09, "the_cell's_moment_μB": 3, "moment_on_the_guest_μB": 2.79, "highest_filled_orbital": {"eV": 0.48, "percent_on_the_guest": 58}, "lowest_empty_orbital": {"eV": 5.8, "percent_on_the_guest": 52}}, "-1": {"nearest_atoms_Å": {"O": [2.09, 2.09, 2.21, 2.21, 2.27, 2.27]}, "guest_off_its_site_Å": 0.0, "largest_move_of_a_host_atom_Å": 0.16, "the_cell's_moment_μB": 4, "moment_on_the_guest_μB": 3.6, "highest_filled_orbital": {"eV": 3.42, "percent_on_the_guest": 71}, "lowest_empty_orbital": {"eV": 5.98, "percent_on_the_guest": 0}}}}, "DD-RSH-CAM": {"moments_and_shares": "Hirshfeld's and Voronoi's, in our DFT code", "nearest_atoms_of_the_replaced_atom_Å": {"O": [2.12, 2.12, 2.12, 2.12, 2.12, 2.12]}, "by_charge": {"+3": {"is_settled": false, "nearest_atoms_Å": {"O": [1.86, 1.86, 1.87, 1.89, 2.15]}, "guest_off_its_site_Å": 0.22, "largest_move_of_a_host_atom_Å": 0.35, "the_cell's_moment_μB": 2, "moment_on_the_guest_μB": 1.17, "highest_filled_orbital": {"eV": -0.15, "percent_on_the_guest": 0}, "lowest_empty_orbital": {"eV": 3.52, "percent_on_the_guest": 65}}, "+1": {"is_settled": false, "nearest_atoms_Å": {"O": [1.9, 1.92, 1.93, 1.93, 1.98, 1.98]}, "guest_off_its_site_Å": 0.0, "largest_move_of_a_host_atom_Å": 0.23, "the_cell's_moment_μB": 2, "moment_on_the_guest_μB": 1.97, "highest_filled_orbital": {"eV": -0.11, "percent_on_the_guest": 0}, "lowest_empty_orbital": {"eV": 4.45, "percent_on_the_guest": 76}}, "0": {"is_settled": false, "nearest_atoms_Å": {"O": [2.04, 2.04, 2.04, 2.04, 2.04, 2.04]}, "guest_off_its_site_Å": 0.0, "largest_move_of_a_host_atom_Å": 0.09, "the_cell's_moment_μB": 3, "moment_on_the_guest_μB": 2.83, "highest_filled_orbital": {"eV": -0.03, "percent_on_the_guest": 4}, "lowest_empty_orbital": {"eV": 7.51, "percent_on_the_guest": 0}}, "-1": {"is_settled": false, "nearest_atoms_Å": {"O": [2.1, 2.1, 2.23, 2.23, 2.28, 2.28]}, "guest_off_its_site_Å": 0.0, "largest_move_of_a_host_atom_Å": 0.17, "the_cell's_moment_μB": 4, "moment_on_the_guest_μB": 3.67, "highest_filled_orbital": {"eV": 2.73, "percent_on_the_guest": 65}, "lowest_empty_orbital": {"eV": 7.55, "percent_on_the_guest": 0}}, "-3": {"is_settled": false, "nearest_atoms_Å": {"O": [2.08, 2.12, 2.12, 2.17, 2.29, 2.38]}, "guest_off_its_site_Å": 0.05, "largest_move_of_a_host_atom_Å": 0.33, "the_cell's_moment_μB": 4, "moment_on_the_guest_μB": 3.63, "highest_filled_orbital": {"eV": 5.34, "percent_on_the_guest": 2}, "lowest_empty_orbital": {"eV": 7.6, "percent_on_the_guest": 0}}}}}, "structure": {"host": {"relaxed_in": "r²SCAN", "relaxed_by": "our DFT code", "cell": {"a": 9.834}, "sites": [["Sc", "8a", 0, 0, 0], ["Sc", "24d", 0.2859, 0, 0.25], ["O", "48e", 0.0955, 0.1415, 0.6312]], "starting_structure": "a measured one from the Crystallography Open Database"}, "defect_in_r²SCAN": {"supercell_vectors_Å": [[0.0, 0.0, -9.834], [0.0, 9.834, 0.0], [9.834, 0.0, 0.0]], "the_16_nearest_atoms_from_the_guest_by_charge_Å": {"+3": [["O", 1.23, 1.16, -0.71], ["O", -0.71, 1.23, 1.16], ["O", 1.17, -0.72, 1.24], ["O", -1.19, 0.69, -1.25], ["O", -1.25, -1.19, 0.7], ["O", 0.71, -1.27, -1.2], ["Sc", 2.46, -2.12, -0.03], ["Sc", -0.03, 2.46, -2.12], ["Sc", 2.09, -0.01, -2.49], ["Sc", -2.11, -0.03, 2.46], ["Sc", -2.49, 2.09, 0.0], ["Sc", 0.0, -2.49, 2.08], ["Sc", 2.47, 2.81, 0.04], ["Sc", 2.82, 0.04, 2.47], ["Sc", 0.04, 2.47, 2.82], ["Sc", -2.84, -0.07, -2.49]], "+2": [["O", 1.16, -0.7, 1.25], ["O", -1.2, 0.72, -1.23], ["O", 1.26, 1.21, -0.75], ["O", 0.77, -1.27, -1.21], ["O", -1.3, -1.21, 0.78], ["O", -0.81, 1.29, 1.24], ["Sc", 2.08, 0.01, -2.46], ["Sc", 2.45, -2.09, -0.03], ["Sc", -0.02, 2.47, -2.08], ["Sc", -0.03, -2.46, 2.09], ["Sc", -2.47, 2.09, 0.05], ["Sc", -2.1, 0.0, 2.47], ["Sc", -0.06, -2.47, -2.81], ["Sc", 2.46, 2.83, 0.05], ["Sc", 0.02, 2.47, 2.82], ["Sc", -2.49, -2.81, -0.03]], "+1": [["O", 1.28, 1.19, -0.77], ["O", -1.28, -1.21, 0.79], ["O", 1.22, -0.8, 1.27], ["O", -1.23, 0.8, -1.27], ["O", -0.83, 1.32, 1.25], ["O", 0.85, -1.32, -1.25], ["Sc", 0.02, -2.44, 2.07], ["Sc", -0.03, 2.43, -2.08], ["Sc", -2.44, 2.07, 0.04], ["Sc", -2.08, 0.0, 2.44], ["Sc", 2.08, -0.01, -2.45], ["Sc", 2.45, -2.08, -0.03], ["Sc", -2.8, -0.04, -2.46], ["Sc", 2.8, 0.02, 2.46], ["Sc", -0.02, -2.46, -2.8], ["Sc", -2.45, -2.81, -0.03]], "0": [["O", 1.33, 1.25, -0.87], ["O", 1.25, -0.87, 1.33], ["O", -1.33, -1.26, 0.87], ["O", -1.26, 0.87, -1.33], ["O", -0.87, 1.33, 1.26], ["O", 0.87, -1.34, -1.26], ["Sc", -0.01, 2.43, -2.07], ["Sc", 2.07, 0.01, -2.43], ["Sc", 0.01, -2.43, 2.07], ["Sc", -2.07, -0.01, 2.43], ["Sc", 2.43, -2.07, -0.01], ["Sc", -2.44, 2.07, 0.01], ["Sc", 2.8, 0.01, 2.44], ["Sc", 2.45, 2.8, 0.01], ["Sc", 0.01, 2.45, 2.8], ["Sc", -2.8, -0.01, -2.45]], "-1": [["O", 0.91, -1.35, -1.26], ["O", -0.91, 1.35, 1.26], ["O", 1.3, -0.99, 1.45], ["O", -1.31, 0.99, -1.45], ["O", 1.45, 1.34, -1.0], ["O", -1.45, -1.34, 1.0], ["Sc", 2.43, -2.08, 0.01], ["Sc", -2.43, 2.08, -0.02], ["Sc", 2.09, 0.02, -2.44], ["Sc", -2.1, -0.03, 2.43], ["Sc", 0.0, 2.45, -2.1], ["Sc", -0.01, -2.45, 2.1], ["Sc", 0.0, 2.43, 2.79], ["Sc", 0.0, -2.44, -2.79], ["Sc", 2.8, -0.01, 2.45], ["Sc", -2.8, 0.01, -2.45]]}}}, "notes": {"on all the methods": ["Charges from +3 to −3 were calculated, in a supercell of 80 atoms whose images lie 9.8 Å apart. There, at one mean-value k-point, away from Γ, VASP relaxed 124 defect structures with PBEsol, and then, with r²SCAN, the best at each charge that the defect held. A relaxation stops, often at its first step in the second functional, once it is predicted to gain under 4 meV more in the first or 8 meV in the second (16 after its first step), and that gain is counted. One that runs out of steps may have up to 50 meV left. The size correction (after Kumagai and Oba) uses a static permittivity of 15.6. Of the structures in PBEsol, 28 began from random distortions on the reported site, at charges of +3, +2, +1, 0 and −1. Where PBEsol left other forms near the best there, the lowest few were relaxed in r²SCAN too. Last, one in PBEsol began from the best structure of a nearby charge. That stage found no clearly lower state that is counted. Since the first supercell's size can decide between close structures, one more of them, at a charge of +3, was relaxed in r²SCAN in a larger one too. No clearly lower state came of that. Afterwards the best structure on the reported site was relaxed again in r²SCAN with another net moment: 2 μB at +3, 3 μB at −2, 5 μB at −2, 2 μB at −3 and 4 μB at −3. Such starting structures were picked by the spins that a hybrid or a second code had found in a first pass, by close d orbitals, or by the next charge's new spin. That gave a lower state, in the first supercell by 1.57 eV at −3 (from 0 to 4 μB). With 2 μB at +3, 3 μB at −2, 5 μB at −2 and 2 μB at −3 it came to no usable end. Each of two sites of Sc had its own search through the charges. The numbers here are for the site Sc1, on which the defect costs least in r²SCAN, to within 0.05 eV, at a charge of 0.", "The levels on the other site are only for information, and are from r²SCAN's energies in the first supercell, counted from HSE06's valence-band top. On Sc2 it costs 0.37 eV more in mid-gap, and has (+3/+2) at 0.65 eV; (+2/+1) at 1.14 eV; (+1/0) at 2.13 eV; (0/−1) at 4.46 eV.", "Only the nearest neighbours are listed, so longer bonds may be left out.", "An element's sites are numbered in the order in which the structure lists them.", "Every value leaves out spin–orbit coupling, which in r²SCAN hardly changes the host's gap.", "The host was relaxed with its symmetry kept. On a coarser k-mesh that both codes took, VASP's gap with the supercell's PAW files differs from our DFT code's in HSE06 by −0.010 eV (−0.2%), and in DD-RSH-CAM by +0.015 eV (+0.2%).", "DD-RSH-CAM's share of exact exchange comes from the electronic permittivity in r²SCAN, and wasn't made self-consistent. Fitted to the screening in the random-phase approximation on r²SCAN's bands, its inverse range is 1.45 Å⁻¹.", "The search can still miss a lower structure. In 91 settled defects of a random sample, twelve further random starting structures at each charge that they held lowered the least energy at some Fermi level by over 0.1 eV in 11, in r²SCAN's first supercell. The median of those falls was 0.4 eV (17% of the gap), and the largest 1.9 eV. Counting unstable charges too, 27 of 424 states fell by over 0.1 eV. This record's values include no such further random structures.", "To scale any error here, 0.1 eV is 1.8% of this crystal's gap in HSE06. The tests and other runs of ours that the methods' notes cite mostly used earlier builds of the programs."], "on r²SCAN": ["Aligned by the mean electrostatic potential, HSE06's valence-band top lies 0.68 eV below r²SCAN's, and its conduction-band bottom 0.57 eV above r²SCAN's, whose gap is 4.45 eV with the supercell's settings. Unless it is said below, a deep level stays put while those edges move, so its depth changes by that edge's shift.", "With r²SCAN, VASP also relaxed the states that are stable or nearly so in a larger supercell, of 160 atoms whose images lie 13.9 Å apart, and corrected them likewise. That changed their energies by −0.03 eV at +3, −0.02 eV at +2, −0.01 eV at +1, 0.00 eV at 0 and 0.00 eV at −1. The results include those changes, while the structures and the relaxation that follows a capture are the first cell's. Any other charge takes the change of the nearest one that was repeated. Counting from the valence-band top, the first cell alone gave (+3/+2) at 0.46 eV; (+2/+1) at 0.98 eV; (+1/0) at 1.73 eV; (0/−1) at 4.97 eV.", "At a charge of +3, it has 6 O at 1.83 to 1.88 Å, where Sc had 6 O at 2.12 Å. At a charge of +2, with one unpaired electron and 82% of the atoms' spin on one Cr, it has 6 O at 1.84 to 1.96 Å, where Sc had 6 O at 2.12 Å. At a charge of +1, with two unpaired electrons and 91% of the atoms' spin on one Cr, it has 6 O at 1.91 to 2.01 Å, where Sc had 6 O at 2.12 Å. At a charge of 0, with three unpaired electrons and 97% of the atoms' spin on one Cr, it has 6 O at 2.03 Å, where Sc had 6 O at 2.12 Å. At a charge of −1, with four unpaired electrons and 95% of the atoms' spin on one Cr, it has 6 O at 2.06 to 2.22 Å, where Sc had 6 O at 2.12 Å.", "At a charge of +1 the defect can capture an electron from the conduction-band bottom, which frees 3.95 eV. The atoms then move, by 1.1 amu^½ Å in mass-weighted distance, and give 0.90 eV to phonons, so the emission peaks at 3.05 eV. Of that relaxation, 0.32 eV is the correction for the cell's size, mostly for the ions' polarisation beyond it. The motion and its forces are only those within the cell. By the forces that set off that motion, the phonons' mean energy is 76 meV, and so the Huang–Rhys factor is 12. That makes the band 0.62 eV wide at half its height in the cold, and 0.65 eV at 300 K. The two states' parabolas cross 2.6 eV up, which is the classical barrier to capture without light. Any error in HSE06's gap passes into these energies. Stiff modes rule the phonons' mean energy, so the Huang–Rhys factor is a lower bound. This isn't the light of a transition within Cr's own d or f shells, which wasn't calculated. In our tests of an earlier version of this method in GaN, emission peaks were 0.15 to 0.9 eV too low, or 4 to 26% of its gap.", "At a charge of +1 and −1 at least one starting structure didn't settle, or moved atoms too far out for this cell, and is left out. Where Cr has a partly filled d or f shell, its levels are less sure, since r²SCAN misplaces such a shell. At a charge of −2 a state with three unpaired electrons lay lowest in PBEsol, but had some of its charge in a band. So the one that was kept, with one unpaired electron, may be an excited state, and that charge more stable than it seems.", "No formation energy is given at a charge of −2, where the spin that lay lowest in PBEsol had some of its charge in a band, so that the one that was kept may be an excited state.", "O₂ is taken as no richer than at 1000 K and 1 bar, and all else is at 0 K. With the Fermi level less than 1.45 eV above the valence-band top, or less than 0.43 eV below the conduction-band bottom, its energy is below zero, so it would form until it had pushed the Fermi level back.", "The level (+3/+2) lies inside r²SCAN's own valence band, and would leave the gap if it moved with that edge to HSE06's. By this method, the last hole at a charge of +3 is bound hardly more deeply, if at all, than one that traps itself in the perfect crystal, which gains 0.43 eV with its self-interaction avoided. So it may belong or pass to the host, and that charge may not be stable. HSE06 often makes so wide a gap too narrow, by a few tenths of an eV or, in the widest, by over 2 eV, so levels may lie further from one edge or both than is given, and one just inside the true gap may be missed. The edges' error also passes into the formation energies of charged states, and of those with a shallow or localised carrier.", "The search was cut short on the side of more negative charges, so one that isn't counted may be stable near the conduction band.", "The chemical potentials rest on energies at 0 K in r²SCAN, by our DFT code, of the elements, the host and any competing phases, each relaxed within its symmetry and searched for lower magnetic states in small cells. Those phases were picked from lists of known and predicted crystals by earlier calculations and learned potentials' estimates, so one may have been missed. Unmeasured cells that seem to be only the host with a little of the guest weren't counted.", "The formation energy depends only on the difference between the two chemical potentials, and other pairs may give the same.", "The potentials depend on a compound of which our lists have no measured structure. If it isn't really so stable, the defect would usually cost less."], "on HSE06": ["Our DFT code then relaxed the perfect cell and eleven of the defect's structures in HSE06, on the same lattice. The perfect cell's atoms moved by up to 0.01 Å, which gained 0.01 eV, and the defect's structures were given the same moves beforehand. The valence-band top and the gap of 5.71 eV are HSE06's by our DFT code for the crystal's own cell, whose atoms were relaxed likewise, but on a k-mesh and with its symmetry kept. That widened the gap by 0.02 eV.", "At each structure's end our DFT code searched for a lower electronic state, with the net spin free. The atoms were held in that search, so it can miss a state that is lower only once they have moved. For the states that count it found none more than 0.03 eV lower.", "At a charge of +3 the defect was also relaxed from the structure and spin that it has in DD-RSH-CAM, which gave the state that counts, whose gain on relaxing is from there. At a charge of −3 the defect was also relaxed from the structure and spin that it has in DD-RSH-CAM, which gave the state that counts, whose gain on relaxing is from there.", "With r²SCAN, VASP also relaxed the states that are stable or nearly so in a larger supercell, of 160 atoms whose images lie 13.9 Å apart, and corrected them likewise. That changed their energies by −0.03 eV at +3, −0.02 eV at +2, −0.01 eV at +1, 0.00 eV at 0 and 0.00 eV at −1. HSE06 wasn't run in that cell, and its energies at those charges are given the same changes. Any other charge takes the change of the nearest one that was repeated.", "As the Fermi level rises through the gap, the defect's charge goes from +2 to +1, then 0, then −1. (+2/+1) lies 0.40 eV above the valence-band top and 5.31 eV below the conduction-band bottom. (+1/0) lies 1.39 eV above the valence-band top and 4.32 eV below the conduction-band bottom. (0/−1) lies 4.73 eV above the valence-band top and 0.99 eV below the conduction-band bottom.", "Counting from the valence-band top, the study from r²SCAN's energies, in HSE06's gap of 5.69 eV on r²SCAN's structure, has (+3/+2) at 0.48 eV; (+2/+1) at 0.98 eV; (+1/0) at 1.74 eV; (0/−1) at 4.97 eV.", "At a charge of +2, with one unpaired electron and 83% of the atoms' spin on one Cr, it has 6 O at 1.80 to 1.94 Å, where Sc had 6 O at 2.12 Å. At a charge of +1, with two unpaired electrons and 94% of the atoms' spin on one Cr, it has 6 O at 1.91 to 2.00 Å, where Sc had 6 O at 2.12 Å. At a charge of 0, with three unpaired electrons and 93% of the atoms' spin on one Cr, it has 6 O at 2.04 Å, where Sc had 6 O at 2.12 Å. At a charge of −1, with four unpaired electrons and 90% of the atoms' spin on one Cr, it has 6 O at 2.09 to 2.27 Å, where Sc had 6 O at 2.12 Å.", "In HSE06 some of the charge is in a band at a charge of −2, so that state is left out.", "The defect's own relaxation in HSE06 gained 0.04 eV at +3, 0.05 eV at +2, 0.02 eV at +1, 0.01 eV at 0, 0.05 eV at −1 and 0.02 eV at −3.", "At a charge of +1 the defect can capture an electron from the conduction-band bottom, which frees 4.32 eV. The atoms then move, by 1.2 amu^½ Å in mass-weighted distance, and give 1.06 eV to phonons, so the emission peaks at 3.26 eV. Of that relaxation, 0.34 eV is the correction for the cell's size, mostly for the ions' polarisation beyond it. The motion and its forces are only those within the cell. By the forces that set off that motion, the phonons' mean energy is 78 meV, and so the Huang–Rhys factor is 14. That makes the band 0.68 eV wide at half its height in the cold, and 0.71 eV at 300 K. The two states' parabolas cross 2.5 eV up, which is the classical barrier to capture without light. Any error in HSE06's gap passes into these energies. Stiff modes rule the phonons' mean energy, so the Huang–Rhys factor is a lower bound. This isn't the light of a transition within Cr's own d or f shells, which wasn't calculated. This hybrid's light, as it's calculated here, wasn't checked against measurement.", "At a charge of +1 and −1 at least one starting structure didn't settle, or moved atoms too far out for this cell, and is left out. Where Cr has a partly filled d or f shell, its levels are less sure, since its starting structures and spins come from semilocal functionals, and a hybrid too can misplace such a shell.", "HSE06 often makes so wide a gap too narrow, by a few tenths of an eV or, in the widest, by over 2 eV, so levels may lie further from one edge or both than is given, and one just inside the true gap may be missed.", "The search was cut short on the side of more negative charges, so one that isn't counted may be stable near the conduction band."], "on DD-RSH-CAM": ["Our DFT code then relaxed the perfect cell and ten of the defect's structures in DD-RSH-CAM, on the same lattice. The perfect cell's atoms moved by up to 0.01 Å, which gained 0.05 eV, and the defect's structures were given the same moves beforehand. The valence-band top and the gap of 7.28 eV are DD-RSH-CAM's by our DFT code for the crystal's own cell, whose atoms were relaxed likewise, but on a k-mesh and with its symmetry kept. That widened the gap by 0.05 eV. DD-RSH-CAM's share of exact exchange falls from 100% at short range to 24% at long range, which is the inverse of the crystal's electronic permittivity, and is half way between at 0.3 Å.", "At each structure's end our DFT code searched for a lower electronic state, with the net spin free. The atoms were held in that search, so it can miss a state that is lower only once they have moved. At a charge of +3 the state that counts is that search's, with two unpaired electrons, and lies 1.51 eV below the state with no net spin from which the search began, which is part of its gain on relaxing. At a charge of −3 the state that counts is that search's, with four unpaired electrons, and lies 2.71 eV below the state with no net spin from which the search began, which is part of its gain on relaxing.", "At a charge of +3 the defect was also relaxed from the structure and spin that it has in HSE06, which gave no clearly lower state that it holds tightly.", "With r²SCAN, VASP also relaxed the states that are stable or nearly so in a larger supercell, of 160 atoms whose images lie 13.9 Å apart, and corrected them likewise. That changed their energies by −0.03 eV at +3, −0.02 eV at +2, −0.01 eV at +1, 0.00 eV at 0 and 0.00 eV at −1. DD-RSH-CAM wasn't run in that cell, and its energies at those charges are given the same changes. Any other charge takes the change of the nearest one that was repeated.", "As the Fermi level rises through the gap, the defect's charge seems to go from +3 to +1, then 0, then −1, then −3. (+3/+1) lies 0.59 eV above the valence-band top and 6.68 eV below the conduction-band bottom. It takes more than one electron at once (negative U), and there the charge +2 lies 0.37 eV higher. (+1/0) lies 1.47 eV above the valence-band top and 5.80 eV below the conduction-band bottom. (0/−1) lies 5.40 eV above the valence-band top and 1.87 eV below the conduction-band bottom. (−1/−3) isn't settled: at a charge of −2, a further hole may well be held like the one before it, but this method can't show by how much. Whatever that state's energy, the charges −1 and −3 cross 6.96 eV above the valence-band top and 0.32 eV below the conduction-band bottom. The charge of −1 may not be stable at all, since the state at a charge of −2 may lie lower.", "Counting from the valence-band top, the study from r²SCAN's energies, in HSE06's gap of 5.7 eV, has (+3/+2) at 0.48 eV; (+2/+1) at 0.98 eV; (+1/0) at 1.74 eV; (0/−1) at 4.97 eV. That puts (+3/+2) 5.21 eV, (+2/+1) 4.71 eV, (+1/0) 3.95 eV and (0/−1) 0.72 eV below HSE06's conduction-band bottom.", "At a charge of +1, with two unpaired electrons and 96% of the atoms' spin on one Cr, it has 6 O at 1.90 to 1.98 Å, where Sc had 6 O at 2.12 Å. At a charge of 0, with three unpaired electrons and 94% of the atoms' spin on one Cr, it has 6 O at 2.04 Å, where Sc had 6 O at 2.12 Å. At a charge of −1, with four unpaired electrons and 92% of the atoms' spin on one Cr, it has 6 O at 2.10 to 2.28 Å, where Sc had 6 O at 2.12 Å. At a charge of −3, with four unpaired electrons and 91% of the atoms' spin on one Cr, it has 6 O at 2.08 to 2.38 Å, where Sc had 6 O at 2.12 Å.", "In DD-RSH-CAM some of the charge is in a band at a charge of −2, so that state is left out.", "The defect's own relaxation in DD-RSH-CAM gained 1.72 eV at +3, 0.13 eV at +2, 0.04 eV at +1, 0.01 eV at 0, 0.08 eV at −1 and 3.92 eV at −3.", "At a charge of −1 the defect can capture a hole from the valence-band top, which frees 5.40 eV. The atoms then move, by 2.2 amu^½ Å in mass-weighted distance, and give 1.75 eV to phonons, so the emission peaks at 3.65 eV. Of that relaxation, 0.36 eV is the correction for the cell's size, mostly for the ions' polarisation beyond it. The motion and its forces are only those within the cell. By the forces that set off that motion, the phonons' mean energy is 60 meV, and so the Huang–Rhys factor is 29. That makes the band 0.76 eV wide at half its height in the cold, and 0.84 eV at 300 K. The two states' parabolas cross 1.9 eV up, which is the classical barrier to capture without light. Any error in DD-RSH-CAM's gap passes into these energies. Stiff modes rule the phonons' mean energy, so the Huang–Rhys factor is a lower bound. This isn't the light of a transition within Cr's own d or f shells, which wasn't calculated. This hybrid's light, as it's calculated here, wasn't checked against measurement.", "At a charge of +1 and −1 at least one starting structure didn't settle, or moved atoms too far out for this cell, and is left out. Where Cr has a partly filled d or f shell, its levels are less sure, since its starting structures and spins come from semilocal functionals, and a hybrid too can misplace such a shell. The search stops at a charge of −3, though the defect may have room for more electrons. So a level may be missing where the Fermi level is high.", "These further numbers aren't settled. A state at a charge of −2 isn't counted, since some of the charge is in a band. If it is counted, then by DD-RSH-CAM's own states, at +3, +2, +1, 0, −1, −2 and −3, the metastable (−2/−3) lies 0.61 eV below the conduction-band bottom. The energy of so spread an electron depends on the cell. At its one k-point, the perfect crystal's lowest empty level lies 0.23 eV above the conduction-band bottom, and the electron gains up to 0.42 eV by exchange with itself.", "In our tests on oxides of Zn, Cd or main-group metals, DD-RSH-CAM's gap was usually wider than the measured one, in nine of them by 0.7 eV on average. So this gap may be too wide, and levels may lie nearer one edge or both than is given.", "The search can miss holes that are trapped on separate anions, and the hybrid was given a further start for them only where its notes say so, on one choice of atoms. So a state with several holes may lie lower than any here, by some tenths of an eV or more, which would move or add levels on the valence band's side."]}, "run_times": ["HSE06 single point, with a search for lower states, in our DFT code (80 atoms): 18 s on one H200.", "HSE06 relaxation, with a search for lower states, in our DFT code (80 atoms): 15 s on one H200.", "HSE06 band edges of the host in our DFT code (40 atoms): 44 s on 16 vCPUs (AMD EPYC).", "HSE06 relaxation of the host's own cell in our DFT code (40 atoms): 368 s on 8 vCPUs (Intel Xeon).", "HSE06 band edges of the host in our DFT code (40 atoms): 79 s on 8 vCPUs (AMD EPYC).", "HSE06 relaxation, with a search for lower states, in our DFT code, 11 runs (80 atoms): 950 to 4,946 s each on 8 vCPUs (AMD EPYC, Intel Xeon).", "DD-RSH-CAM single point, with a search for lower states, in our DFT code, 2 runs (80 atoms): 509 to 796 s each on 8 vCPUs (AMD EPYC).", "DD-RSH-CAM relaxation, with a search for lower states, in our DFT code, 11 runs (80 atoms): 453 to 18,841 s each on 8 vCPUs (AMD EPYC, Intel Xeon).", "DD-RSH-CAM band edges of the host in our DFT code, 2 runs (40 atoms): 67 to 193 s each on 16 vCPUs (AMD EPYC, Intel Xeon).", "DD-RSH-CAM relaxation of the host's own cell in our DFT code (40 atoms): 847 s on 8 vCPUs (Intel Xeon).", "HSE06 single point, with a search for lower states, in our DFT code (80 atoms): 873 s on 8 vCPUs (Intel Xeon).", "HSE06 single point of a reference in our DFT code, 2 runs (2 atoms): 29 to 34 s each on 8 vCPUs (AMD EPYC).", "r²SCAN single point, with a search for lower states, in our DFT code, 6 runs (80 atoms): 55 to 340 s each on 8 vCPUs (AMD EPYC, Intel Xeon).", "r²SCAN single point of a reference in our DFT code, 2 runs (2 atoms): 8 to 11 s each on 8 vCPUs (AMD EPYC).", "G₀W₀ of the host in our DFT code (40 atoms): 17 s on 16 vCPUs (AMD EPYC).", "G₀W₀ of a doped supercell in our DFT code (80 atoms): 176 s on 16 vCPUs (Intel Xeon)."]}